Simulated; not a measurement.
{"formula": "Ca3Al3TaSi2O14", "space_group": "P321", "property": "surface energy and band edges", "of": {"face": "(0 0 0 1)", "terminations": ["3 O, with Ca3Ta at 1.19 Å beneath it as cut", "O, with 3 O at 0.50 Å beneath it as cut"]}, "method": {"name": "r²SCAN on a slab", "program": "dft"}, "notes": ["The cut isn't flat, but goes round some atoms.", "The cut breaks 16.2 Ca–O (2.40 to 2.84 Å) and 5.4 Al–O (1.76 Å) bonds per nm², for the two new faces together.", "The slab's two sides differ, so its energy and stress are their means, and any pair of numbers is in the order of the terminations.", "The slab is bare and stoichiometric. A learned potential (PET-OMat) chose its cut.", "The values leave out spin–orbit coupling.", "The remaining notes are on the crystal's structure and ground state.", "In a wide-gap oxide of Ti, V, Nb, Ta, Mo or W, the gap in r²SCAN is typically 0 to 15% below the measured edge of absorption, by our tests."], "caution": "Some of these results are doubtful; see the notes after them.", "structure": {"cell": {"a": 8.019, "c": 4.909}, "sites": [["Ca", "3e", 0.4231, 0, 0], ["Al", "3f", 0.7428, 0, 0.5], ["Ta", "1a", 0, 0, 0], ["Si", "2d", "1/3", "2/3", 0.4559], ["O", "2d", "1/3", "2/3", 0.7814], ["O", "6g", 0.0917, 0.2269, 0.7586], ["O", "6g", 0.1551, 0.6834, 0.3198]], "relaxed_in": "r²SCAN", "starting_structure": "a calculated one from the Materials Cloud three-dimensional crystals database, as copied in the data set Massive Atomic Diversity", "slab": {"atoms": 115, "thickness_A": 24.5, "surface_cell": {"a": 8.02, "b": 8.02, "gamma": 120.0}}}, "values": {"mean_surface_energy_J_per_m2": null, "ionisation_energy_eV": null, "electron_affinity_eV": null}, "ground_state": {"method": "r²SCAN", "program": "dft", "energy_above_hull_meV_per_atom": 13, "magnetic_order": "none"}, "notes_on_the_results": {"notes": ["As cut, the slab has an electric field inside, from a polar cut or from charge that passes between its sides, and it wasn't relaxed. Another termination of this face needn't have one. Such a field tilts a slab's levels, and makes its energy depend on its thickness. So its figures are unreliable, and none is given as a value."], "on_the_method": {"known_error": "None applies, since it gives no value."}}, "run_times": {"this_property": ["The learned potential PET-OMat, first guess at the structure, which DFT may not use (23 atoms): 13 s on 4 vCPUs (AMD EPYC).", "The learned potential PET-OMat, screening and relaxations of candidate slabs, 5 runs (at most 128 atoms): from 90 s (1 face) to 14 min (13 faces) on 16 vCPUs, summing to 25 min.", "r²SCAN relaxation in a fixed cell, 2 runs (8 k-points, cell with vacuum): 31 s (46 atoms, 7 steps) and 32 s (69 atoms, 6 steps) on 16 vCPUs (AMD EPYC).", "r²SCAN single point, 16 runs: from 22 s (46 atoms, 15 k-points, cell with vacuum) to 5.5 min (115 atoms, 42 k-points, cell with vacuum) on 16 vCPUs (AMD EPYC), summing to 33 min.", "r²SCAN single point, 6 runs: from 13 s (23 atoms, 45 k-points) to 39 s (46 atoms, 6 k-points, cell with vacuum) on 4 vCPUs (AMD EPYC), summing to 2.4 min.", "r²SCAN single point with band energies (69 atoms, 15 k-points, bands at 22 k-points, cell with vacuum): 75 s on 16 vCPUs (AMD EPYC).", "r²SCAN single point with band energies, 2 runs (23 atoms, 36 k-points, bands at 1 k-point): 14 s each on 4 vCPUs (AMD EPYC).", "HSE06 single point with band energies (23 atoms, 36 k-points, bands at 4 k-points): 42 s on 16 vCPUs (AMD EPYC).", "HSE06 single point (46 atoms, 6 k-points, cell with vacuum): 55 s on 16 vCPUs (AMD EPYC).", "Together these used 17 vCPU-hours.", "These runs were for 6 cuts of its faces together."]}}